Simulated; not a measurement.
{"formula": "In6W0.75Te0.25O12", "space_group": "R-3", "property": "random alloy", "of": {"alloy": "In6W1-xTexO12", "x": 0.25}, "method": {"name": "r²SCAN on a special quasirandom cell of 152 atoms, at 0 K and without the entropy of mixing; the gap is HSE06's without spin–orbit coupling, self-consistent on one k-point, plus what a dense mesh adds in the end members, and with degenerate band edges averaged", "program": "The DFT code, and icet 4.0 for the arrangement", "known_error": "In our tests on 25 oxides of early transition metals to which it gave 2 to 4 eV, HSE06 missed the measured gap, mostly an edge of absorption, by 0.4 eV on average, and was usually too wide."}, "notes": ["In our tests two codes' mixing energies differed by up to 1.3 meV per atom, which here would be 0.13 eV in the interaction parameter.", "The cell holds only 2 Te atoms, so it is a rough stand-in for a random alloy, above all for the bowing.", "The distances are means over each shared site's 6 nearest atoms.", "Coordinates of k are in the reciprocal axes of the conventional cell."], "values": {"band_gap_eV": 3.43, "band_gap_with_spin_orbit_eV": 3.43, "gap_type": "indirect", "valence_top_at": "zone-boundary point k = (0, 1, 0.5)", "conduction_bottom_at": "Γ", "least_direct_gap_eV": 3.57, "bowing_at_this_x_eV": 0.49, "end_members_gaps_in_this_structure_eV": {"In6WO12": 3.7, "In6TeO12": 2.87}, "mixing_energy_meV_per_atom": -0.1, "interaction_parameter_eV_per_shared_site": -0.009, "formation_energy_eV_per_atom": -1.886, "density_g_per_cm3": 7.46, "volume_Å3_per_atom": 12.32, "volume_above_vegards_law_percent": 0.0, "mean_nearest_neighbour_distances_Å": {"W–O": 1.93, "Te–O": 1.94}}, "structure": {"cell": {"a": 9.509, "c": 8.967}, "sites": [["In", "18f", 0.0338, 0.2496, 0.6443], [{"W": 0.75, "Te": 0.25}, "3a", 0, 0, 0], ["O", "18f", 0.0193, 0.1784, 0.882], ["O", "18f", 0.02, 0.2191, 0.3949]], "relaxed_in": "r²SCAN", "starting_structure": "one between the relaxed In6WO12 and In6TeO12, both begun in the structure of In6WO12, which is a measured one from the Crystallography Open Database"}, "ground_state": {"method": "r²SCAN", "program": "dft", "energy_above_hull_meV_per_atom": 6}, "notes_on_the_results": {"notes": ["The bowing is of the gap from zone-boundary point k = (0, 1, 0.5) to Γ, which is 3.70 eV in In6WO12 and 2.99 in In6TeO12.", "Among measured and predicted phases the hull is of In2O3 (Ia-3), In2WO6 (Pbcn) and In2TeO6 (P321), and lies 6 meV per atom below the end members in this structure, from which the mixing energy is taken.", "The structure is the supercell's average, in In6WO12's symmetry, and the atoms lie up to 0.09 Å from its sites. A learned potential took the relaxation's first steps, and DFT finished it.", "The formation energy is relative to tetragonal In, bcc W, trigonal Te and O₂ molecules."]}, "run_times": {"this_property": ["r²SCAN single point, 3 runs (19 atoms): from 4 s (28 k-points) to 19 s (54 k-points, spin-polarised) on 4 vCPUs, summing to 39 s.", "r²SCAN relaxation (19 atoms, 54 k-points, 4 steps): 9 s on 4 vCPUs (AMD EPYC 9R45).", "r²SCAN single point with band energies, 2 runs (19 atoms, 54 k-points): 7 s (bands at 6 k-points) and 15 s (bands at 62 k-points) on 4 vCPUs.", "r²SCAN+SOC single point with band energies (19 atoms, 28 k-points, bands at 10 k-points): 7 s on 16 vCPUs (AMD EPYC).", "The learned potential PET-MAD, first guess at the structure, which DFT may not use (19 atoms): 17 s on 4 vCPUs (AMD EPYC).", "r²SCAN single point, 4 runs (19 atoms): from 19 s (54 k-points, spin-polarised) to 26 s (64 k-points) on 4 vCPUs (Intel Xeon), summing to 94 s.", "r²SCAN relaxation, 2 runs (5 steps): 10 s (19 atoms, 54 k-points) and 5.6 min (152 atoms, 2×2×2 k-mesh) on 16 vCPUs (Intel Xeon).", "r²SCAN single point with band energies, 2 runs: 11 s (19 atoms, 54 k-points, bands at 62 k-points) and 1.9 min (152 atoms, 1 k-point, bands at 8 k-points) on 16 vCPUs (Intel Xeon).", "r²SCAN single point with band energies, 3 runs (19 atoms): from 11 s (8 k-points, bands at 4 k-points) to 21 s (54 k-points, bands at 18 k-points) on 4 vCPUs (Intel Xeon), summing to 43 s.", "The learned potential PET-MAD, relaxations of the shaken end members, with the choice of their supercell (152 atoms): 70 s on 4 vCPUs (AMD EPYC).", "HSE06 single point with band energies, 4 runs (19 atoms, bands at 4 k-points): from 22 s (54 k-points) to 94 s (8 k-points) on 16 vCPUs, summing to 3.7 min.", "icet and the learned potential PET-MAD, search for a special quasirandom structure, and its relaxation to start DFT from (152 atoms): 72 s on 4 vCPUs (AMD EPYC).", "r²SCAN+SOC single point with band energies, 2 runs (19 atoms, 8 k-points, bands at 4 k-points): 34 to 35 s each on 4 vCPUs (Intel Xeon).", "HSE06 single point with unfolded bands (152 atoms, 1 k-point, bands at 4 k-points): 58 min on 32 vCPUs (Intel Xeon).", "Together these used 34 vCPU-hours.", "Of these, the runs added for a random alloy's supercell (methods run: r²SCAN, a learned potential, HSE06, r²SCAN+SOC) used 34 vCPU-hours.", "A calculation may also rest on runs that weren't added for it.", "Its runs, timed or not, include those on its pure end members."]}}